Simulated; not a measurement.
{"formula": "MgSe", "space_group": "Fm-3m", "property": "elastic stiffness", "method": {"name": "r²SCAN, from the stresses under strains of about 1% with the atoms relaxed, at 0 K", "program": "dft", "known_error": "In our tests of r²SCAN on semiconductors and insulators without moments, the bulk modulus was typically 6% from the measured one (167 crystals), and the shear modulus 4%, mostly too high (57)."}, "notes": ["The constants are the independent ones, in Voigt's notation.", "The first three moduli are a polycrystal's, as Hill's means of Reuss's and Voigt's bounds, and they give the sound speeds and the Debye temperature. The hydrostatic bulk modulus is a single crystal's, in the limit of zero pressure. The minimum conductivity is Cahill's estimate of what vibrations alone would carry in the same solid fully disordered, at high temperature, and isn't the crystal's.", "An elastically stable crystal can still have unstable vibrations.", "The remaining notes are on the crystal's structure and ground state.", "A real form can lie above another if it is made at high pressure or temperature. DFT can also misrank two forms, as r²SCAN puts rutile above anatase, and hcp Co above bcc.", "The gap in r²SCAN is typically 20 to 30% too narrow, by our tests."], "values": {"bulk_modulus_GPa": 66.2, "shear_modulus_GPa": 46.5, "young_modulus_GPa": 113, "poisson_ratio": 0.22, "elastically_stable": true, "elastic_constants_GPa": {"C11": 125, "C12": 37.0, "C44": 48.4}, "density_g_per_cm3": 4.18, "hydrostatic_bulk_modulus_GPa": 66.2, "bulk_modulus_bounds_GPa": [66.2, 66.2], "shear_modulus_bounds_GPa": [46.5, 46.6], "universal_anisotropy_index": 0.01, "bulk_over_shear_modulus": 1.42, "young_moduli_along_x_y_z_GPa": [108, 108, 108], "linear_compressibilities_along_x_y_z_per_TPa": [5.04, 5.04, 5.04], "longitudinal_sound_speed_km_per_s": 5.54, "transverse_sound_speed_km_per_s": 3.33, "mean_sound_speed_km_per_s": 3.69, "debye_temperature_K": 401, "minimum_lattice_thermal_conductivity_W_per_m_K": 0.91}, "measured": ["The measured bulk modulus is 62.8 GPa (quoted by Gökoğlu et al., Computational Materials Science, 2009).", "Crystals usually soften as they warm, so a modulus that is measured at room temperature tends to lie below the true one at 0 K.", "Measured: density 4.2 g/cm³ (rock salt).", "Measured: density 4.21 g/cm³ (rock salt)."], "structure": {"cell": {"a": 5.473}, "sites": [["Mg", "4a", 0, 0, 0], ["Se", "4b", 0.5, 0.5, 0.5]], "relaxed_in": "r²SCAN", "starting_structure": "a measured one from the Crystallography Open Database"}, "ground_state": {"method": "r²SCAN", "program": "dft", "energy_above_hull_meV_per_atom": 11, "magnetic_order": "none"}, "notes_on_the_results": {"notes": ["The remaining notes are on the crystal's structure and ground state.", "The crystal lies 11 meV per atom above another structure of this formula, one from the Materials Project in space group P6_3mc."]}, "run_times": {"this_property": ["r²SCAN relaxation in a fixed cell for the elastic constants, 2 runs (2 atoms, 432 k-points, 1 step): 2 to 4 s each on 4 vCPUs."]}}